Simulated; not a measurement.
{"formula": "MgCd2ZnO4", "space_group": "Imma", "property": "point defect", "of": {"defect": "Al on Zn's site"}, "method": {"name": "r²SCAN supercell at one k-point, searched from several starting structures in PBEsol, relaxed in VASP, given its energies by single points in our DFT code, corrected for its size, and set against HSE06's band edges", "program": "VASP 6.6.1 for the supercells' structures, with our DFT code for their energies, our DFT code for the band edges and the permittivity, and pydefect 0.10.1 for the correction", "known_error": "Twenty donors' levels were 0.15 eV from measured ones on average, but the seven deeper than 0.1 eV were 0.4 off and the worst 1.4; formation energies were 0.5 eV off for Schottky and Frenkel pairs, nearly all in halides, and a like calculation of neutral oxygen vacancies was 0.8 eV off. All those tests but the oxygen vacancies' had VASP's energies for the supercells, and not our DFT code's. The cells weren't relaxed again in our DFT code, which would usually change the energies only slightly."}, "notes": ["Charges from +1 to −1 were calculated, in a supercell of 96 atoms whose images lie 11.0 Å apart. There, at one mean-value k-point, away from Γ, VASP relaxed ten defect structures with PBEsol, and then, with r²SCAN, the best at each charge that the defect held. A relaxation stops, often at its first step in the second functional, once it is predicted to gain under 4 meV more in the first or 8 meV in the second, and that gain is counted. One that runs out of steps may have up to 50 meV left. The size correction (after Kumagai and Oba) uses a static permittivity of 17.7 to 18.5 by axis.", "Only the nearest neighbours are listed, so longer bonds may be left out.", "The remaining notes are on the crystal's structure and ground state.", "The gap of an oxide of Zn, Cd, In or tetravalent Sn in r²SCAN is often half the real one."], "caution": "Some of these results are doubtful; see the notes after them.", "structure": {"cell": {"a": 6.327, "b": 6.345, "c": 8.975}, "sites": [["Mg", "4c", 0.25, 0.25, 0.25], ["Cd", "4a", 0, 0, 0], ["Cd", "4d", 0.25, 0.25, 0.75], ["Zn", "4b", 0, 0, 0.5], ["O", "8h", 0, 0.0206, 0.2577], ["O", "8i", 0.2314, 0.25, 0.4894]], "relaxed_in": "r²SCAN", "starting_structure": "a calculated one from the Alexandria database"}, "values": {"host_band_gap_eV": 1.92, "stable_charges": [1, 0], "further_charges_may_be_stable": true, "transition_levels": [{"charges": "+1/0", "above_valence_band_eV": 1.92, "below_conduction_band_eV": 0.01, "kind": "shallow donor"}], "formation_energy_with_fermi_level_at_valence_band_top_eV": {"+1": -1.58, "0": 0.34}, "formation_energy_with_fermi_level_in_mid_gap_eV": -0.62, "growth_for_these_energies": {"favours_the_defect": "most", "chemical_potentials_from_elements_at_0_K_eV": {"Al": -4.73, "Zn": -0.76}, "in_equilibrium_with": ["the phases into which the crystal would decompose, in its place", "elemental Cd", "solid CdO from the Materials Project", "solid ZnO from the Materials Project", "solid ZnAl₂O₄ from the Materials Project"]}}, "ground_state": {"method": "r²SCAN", "program": "our DFT code", "energy_above_hull_meV_per_atom": 77, "magnetic_order": "none"}, "notes_on_the_results": {"notes": ["Aligned by the mean electrostatic potential, HSE06's valence-band top lies 0.81 eV below r²SCAN's, and its conduction-band bottom 0.15 eV above r²SCAN's, whose gap is 0.96 eV with the supercell's settings. Unless it is said below, a deep level stays put while those edges move, so its depth changes by that edge's shift.", "The formation energies and levels are from single points in our DFT code with r²SCAN, at the same k-point, on the structures that VASP relaxed: the perfect cell's and the defect's at a charge of +1. The elements' energies are our DFT code's too, as the chemical potentials are. The structures, the spins, the orbitals that decide which states count and the band masses are VASP's. So are r²SCAN's own gap and band edges above.", "The level (+1/0) is shallow: no deeper state of its electron was found by a search that began in PBEsol, and a hydrogen-like model with a calculated band mass of 0.21 free-electron masses binds it by under 0.01 eV.", "At a charge of +1, it has 6 O at 1.99 Å, where Zn had 6 O at 2.17 Å.", "These energies put the crystal 77 meV per atom above its competing phases of other formulas, so it is taken as level with them, which narrows the chemical potentials' range or fixes them.", "At a charge of −1 the extra electrons spread widely from each of the search's usual starting structures that settled in PBEsol, whose conduction band lies too low. So four distorted starting structures were relaxed again at a k-point where that band lies 0.98 eV higher. None gave a settled structure with those electrons localised in the gap. A DX centre isn't ruled out.", "O₂ is taken as no richer than at 1000 K and 1 bar, and all else is at 0 K. With the Fermi level less than 1.58 eV above the valence-band top its energy is below zero, so it would form until it had pushed the Fermi level back. No growth is in equilibrium with so unstable a crystal. Its own atoms' chemical potentials are on average 0.08 eV higher than those that are used, and one element's may be many times that, which would shift the formation energies, but not the levels."]}, "run_times": {"this_property": ["Our DFT code, r²SCAN single point, 3 runs: from 14 s (16 atoms, 4×4×4 k-mesh) to 88 s (96 atoms, 1 k-point, charged cell) on 4 vCPUs (Intel Xeon), summing to 3.1 min.", "Our DFT code, HSE06 single point with band energies, 2 runs (16 atoms, 75 k-points): 45 s (bands at 3 k-points) and 59 s (bands at 1 k-point) on 16 vCPUs (AMD EPYC).", "Our DFT code, r²SCAN single point with band energies (16 atoms, 5×5×5 k-mesh, bands at 4 k-points): 6 s on 16 vCPUs (AMD EPYC).", "Our DFT code, r²SCAN DFPT Γ-point phonons, permittivity and Born charges with their ground state (16 atoms, 5×5×5 k-mesh, 7×7×7 k-mesh for the density and further k-points of its own for the field's response): 96 s on 16 vCPUs (AMD EPYC).", "pydefect, finite-size charge corrections, 9 runs: 2 s each on 4 vCPUs, summing to 18 s.", "Its runs, timed or not, include those on the perfect crystal, and any on an element, but not those behind its hull of competing phases."]}}